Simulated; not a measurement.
{"formula": "PdSe2", "space_group": "Cmce", "property": "band gap", "method": {"name": "HSE06, without phonons or spin–orbit coupling", "program": "dft", "known_error": "In our tests HSE06 closed several narrow gaps, of up to 0.3 eV, and an optical one of 0.75 eV. A zero can also be false where the real crystal has a lower symmetry."}, "notes": ["The calculation keeps the crystal's symmetry, so it could miss a gap that needs orbitals or charges to order, or atoms to pair."], "structure": {"cell": {"a": 3.747, "b": 6.378, "c": 10.608}, "sites": [["Pd", "4a", 0, 0, 0], ["Se", "8f", 0, 0.1661, 0.3763]], "relaxed_in": "r²SCAN+rVV10", "starting_structure": "a calculated one from the Open Quantum Materials Database"}, "values": {"band_gap_eV": 0.0}, "measured": ["Measured on PdSe2 (Pbca): band gap 0.4 eV (thermal gap).", "Measured on PdSe2 (Pbca): band gap 0.4 eV (powder, resistivity).", "Measured on PdSe2 (orthorhombic, Pbca): band gap 0.4 eV (polycrystal, thermal gap, p-type)."], "ground_state": {"method": "r²SCAN+rVV10", "program": "dft", "energy_above_hull_meV_per_atom": 26, "band_gap_eV": 0.0, "magnetic_order": "none"}, "notes_on_the_results": {"notes": ["The remaining notes are on the crystal's structure and ground state.", "The crystal lies 26 meV per atom above another structure of this formula, one built by analogy with a form of PtSe₂, in space group P-3m1.", "Another structure of this formula, a measured one (COD 1539273) in space group Pbca, lies 17 meV per atom below the crystal."]}, "run_times": {"this_property": ["HSE06 single point with band energies (6 atoms, 192 k-points, bands at 7 k-points): 31 s on 16 vCPUs (AMD EPYC).", "HSE06 single point (6 atoms, 192 k-points): 16 s on 16 vCPUs (AMD EPYC).", "Together these used 13 vCPU-minutes."]}}